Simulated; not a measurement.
{"property": "binding energies and charge levels of a defect pair", "host": "silicon", "formula": "Si", "space_group": "Fd-3m", "defect": "Au on a site of Si next to an interstitial vanadium (V, which isn't a vacancy)", "symbol": "Au_Si–V_i", "method": "The defects' values and the gaps are calculated by DFT, and not measured. The main ones are the hybrid HSE06's, with r²SCAN's beside them where those were obtained. The program is the DFT code (and for some runs version 0.2.0), a plane-wave PAW code, at 420 eV, with one mean-value k-point in each supercell. In every functional the cell is held at r²SCAN's lattice, and the host's sites and the distances between them are r²SCAN's. At each charge r²SCAN relaxed many starts in the small cell (sites, bonds made or broken, spins and random moves), and the best of those in the main cell. HSE06 then relaxed the best few at the charges that might be stable, with further starts where a carrier might settle on one atom. In the main cell the lowest states' energies add r²SCAN's change from that k-point to a 2×2×2 mesh. Charged cells have Kumagai and Oba's correction (Phys. Rev. B 89, 195205), by our own code, with the static permittivity. Band edges are the perfect crystal's in the same functional, a hybrid's from a coarse mesh plus r²SCAN's change to a fine one, and they aren't shifted to the measured gap. As a check of the size, r²SCAN's lowest structures were relaxed again in the large cell. There is no spin–orbit coupling, dispersion term or vibrational energy. Each run's spin is collinear and fixed. Open shells with no net spin were tried only on dangling bonds in a covalent crystal, or where some moments had turned over by themselves. Holes on separate anions were mostly tried only with parallel spins, so their net spin is undecided.", "known_error": "Against 60 measured levels of pairs, most of them in Si and none a deep one in an oxide, this method's HSE06 missed by 0.09 eV on average and by at most 0.42, so close levels or spins may be in the wrong order, and 14 of the 60 came out metastable or at or beyond a band's edge. Against 18 measured binding energies HSE06 missed by 0.21 eV on average and by at most 0.74, nearly always binding too strongly. Other functionals' values weren't checked against measurements. Levels in wide-gap oxides and nitrides are probably less sure, since they move with the share of exact exchange. The large cell moved about 95% of r²SCAN's levels and bindings by 0.09 eV or less, though it tends to move a layered host's further. Searching 61 defects again, with three times the random moves, found a lower state in HSE06 for 5 of them, by 0.2 to 0.5 eV, and at 7 of 183 stable charges.", "definitions": "The two parts are nearest neighbours of their kinds of site, and an interstitial lies beside its partner or on an atom beside it. A binding energy is the separate parts' energy less the pair's, so it's positive where they attract. At a fixed charge the parts share it in the cheapest way that their counted states allow, which may leave a hole (h⁺) or an electron (e⁻) to the crystal. At a given Fermi level each has its own stable charge, and electrons come and go at that level. A neutral defect is the lowest of its neutral state and its charged ones with their carriers given to the crystal, at the band's edge or self-trapped. Each charge has the lowest sites, shape and spin that were found for it, so a level may join states on unlike sites. Levels are thermodynamic. Stable charges, structures and unlabelled values are HSE06's. A level at or just beyond an edge is of a localised state, and may lie inside the real gap, above all where HSE06's is too narrow. Another functional's values are for the same charges, from its own valence band, and may lie outside its own gap. They're left out where no such state was obtained in it, or its lowest isn't counted. A state isn't counted if a carrier has over 30% of its weight spread on the far half of the atoms, so shallow, hydrogen-like levels are missing, and such a donor or acceptor shows as charged across the gap. Nor is one in which the host breaks down at an extreme charge, by joining its anions with more holes than the parts bring or by further atoms leaving their sites, though most that have a milder charge's shape do count, as do most pairs with v_O at +2. Such states weren't searched in full. A state's energy is its cell's less the perfect cell's, with its electrons exchanged at the valence band's top and no reservoir for its atoms. Its nearest atoms are in Å from its middle. An atom's moment is the spin in its share of the cell, which can be a neighbour's dangling bond's. A small v is a vacancy.", "notes_with_values_in_HSE06_unless_they_name_another_method": ["Some of these results are doubtful; see the notes after them."], "band_gap_eV": {"HSE06": 1.14, "r2SCAN": 0.77}, "binding_energies": {"at_fixed_charge": [{"reaction": "Au_Si(0) + V_i(+2) → Au_Si–V_i(+2)", "binding_eV": {"HSE06": 0.97, "r2SCAN": 1.03, "r2SCAN_in_the_large_cell": 1.07}}, {"reaction": "Au_Si(0) + V_i(+1) → Au_Si–V_i(+1)", "binding_eV": {"HSE06": 1.31, "r2SCAN": 1.36, "r2SCAN_in_the_large_cell": 1.37}}, {"reaction": "Au_Si(-1) + V_i(+1) → Au_Si–V_i(0)", "binding_eV": {"HSE06": 1.69, "r2SCAN": 1.75, "r2SCAN_in_the_large_cell": 1.74}}, {"reaction": "Au_Si(-1) + V_i(0) → Au_Si–V_i(-1)", "binding_eV": {"HSE06": 1.95, "r2SCAN": 1.72, "r2SCAN_in_the_large_cell": 1.71}}], "by_fermi_level_in_HSE06": [{"fermi_level": "the valence band's top", "reaction": "Au_Si(+1) + V_i(+2) + e⁻ → Au_Si–V_i(+2)", "binding_eV": {"HSE06": 0.78}}, {"fermi_level": "mid-gap", "reaction": "Au_Si(0) + V_i(+1) + e⁻ → Au_Si–V_i(0)", "binding_eV": {"HSE06": 1.58}}, {"fermi_level": "the conduction band's bottom", "reaction": "Au_Si(-1) + V_i(0) → Au_Si–V_i(-1)", "binding_eV": {"HSE06": 1.95}}], "between_neutral_defects_in_HSE06": {"binding_eV": {"HSE06": 1.98}, "with_their_carriers_in_the_crystal": []}}, "stable_charges_in_HSE06": [2, 1, 0, -1], "charge_transition_levels": [{"transition": "(+2/+1)", "above_valence_band_eV": {"HSE06": 0.1, "r2SCAN": -0.13, "r2SCAN_in_the_large_cell": -0.11}, "below_conduction_band_in_HSE06_eV": 1.05}, {"transition": "(+1/0)", "above_valence_band_eV": {"HSE06": 0.3, "r2SCAN": 0.13, "r2SCAN_in_the_large_cell": 0.14}, "below_conduction_band_in_HSE06_eV": 0.84}, {"transition": "(0/-1)", "above_valence_band_eV": {"HSE06": 0.72, "r2SCAN": 0.58, "r2SCAN_in_the_large_cell": 0.57}, "below_conduction_band_in_HSE06_eV": 0.43}], "parts_alone": {"Au_Si": {"stable_charges_in_HSE06": [1, 0, -1], "charge_transition_levels": [{"transition": "(+1/0)", "above_valence_band_eV": {"HSE06": 0.19, "r2SCAN": 0.08, "r2SCAN_in_the_large_cell": 0.1}, "below_conduction_band_in_HSE06_eV": 0.96}, {"transition": "(0/-1)", "above_valence_band_eV": {"HSE06": 0.68, "r2SCAN": 0.52, "r2SCAN_in_the_large_cell": 0.51}, "below_conduction_band_in_HSE06_eV": 0.46}], "levels_at_or_just_beyond_an_edge_in_HSE06": [{"transition": "(+2/+1)", "above_valence_band_eV": {"HSE06": -0.08, "r2SCAN": -0.15, "r2SCAN_in_the_large_cell": -0.1}, "below_conduction_band_in_HSE06_eV": 1.23}, {"transition": "(-1/-2)", "above_valence_band_eV": {"HSE06": 1.18, "r2SCAN": 0.94, "r2SCAN_in_the_large_cell": 0.93}, "below_conduction_band_in_HSE06_eV": -0.04}]}, "V_i": {"stable_charges_in_HSE06": [2, 1, 0], "charge_transition_levels": [{"transition": "(+2/+1)", "above_valence_band_eV": {"HSE06": 0.43, "r2SCAN": 0.2, "r2SCAN_in_the_large_cell": 0.2}, "below_conduction_band_in_HSE06_eV": 0.71}, {"transition": "(+1/0)", "above_valence_band_eV": {"HSE06": 0.98, "r2SCAN": 0.55, "r2SCAN_in_the_large_cell": 0.55}, "below_conduction_band_in_HSE06_eV": 0.17}]}}, "states": [{"method": "HSE06", "charge": 4, "stable_for_fermi_levels_eV": null, "net_spin_μB": 2, "structure": "One V lies between the sites, with 9 Si at 2.45 to 2.81 Å and 1 Au at 2.65 Å. One Au lies on a 4-fold site of Si, with 4 Si at 2.36 to 2.46 Å and 1 V at 2.65 Å. Those two atoms are 2.65 Å apart. Its largest moments, in μB, are 2.24 on V, -0.14 on Si and -0.10 on Au.", "energy_eV": {"HSE06": -15424.563}, "of_which_Kumagai_Oba_correction_eV": 1.753}, {"method": "HSE06, with r²SCAN's change to the finer mesh in its energy", "charge": 3, "stable_for_fermi_levels_eV": null, "net_spin_μB": 1, "structure": "One Au lies on a 4-fold site of Si, with 4 Si at 2.36 to 2.46 Å and 1 V at 2.65 Å. One V lies between the sites, with 9 Si at 2.42 to 2.82 Å and 1 Au at 2.65 Å. Those two atoms are 2.65 Å apart. Its largest moments, in μB, are 2.17 on V, -0.20 on Au, -0.19 on Si and -0.15 on Si.", "energy_eV": {"HSE06": -15425.041}, "of_which_Kumagai_Oba_correction_eV": 1.109}, {"method": "HSE06, with r²SCAN's change to the finer mesh in its energy", "charge": 2, "stable_for_fermi_levels_eV": [0.0, 0.1], "net_spin_μB": 2, "structure": "One Au lies on a 4-fold site of Si, with 4 Si at 2.42 to 2.48 Å and 1 V at 2.75 Å. One V lies between the sites, with 9 Si at 2.44 to 2.77 Å and 1 Au at 2.75 Å. Those two atoms are 2.75 Å apart. Its largest moments, in μB, are 2.22 on V, -0.13 on Si, -0.12 on Au and -0.11 on Si.", "energy_eV": {"HSE06": -15425.632}, "of_which_Kumagai_Oba_correction_eV": 0.602, "nearest_atoms": ["Au -1.38 0.00 0.00", "V 1.38 0.00 0.00", "Si -2.92 -1.32 -1.30", "Si -2.92 1.30 1.32", "Si 0.03 1.44 -1.44", "Si 0.02 -1.45 1.45", "Si 2.80 -1.43 -1.42", "Si 2.81 1.42 1.43", "Si 4.13 0.00 0.01", "Si 1.40 2.77 -0.01", "Si 1.40 0.01 -2.77", "Si 1.40 -2.77 0.01", "Si 1.40 -0.01 2.77"], "next_state_found": {"method": "HSE06, with r²SCAN's change to the finer mesh in its energy", "higher_by_eV": {"HSE06": 0.26}, "net_spin_μB": 2, "structure": "One Au lies on a 4-fold site of Si, with 4 Si at 2.36 to 2.46 Å and 1 V at 2.62 Å. One V lies between the sites, with 9 Si at 2.45 to 2.78 Å and 1 Au at 2.62 Å. Those two atoms are 2.62 Å apart. Its largest moments, in μB, are 2.29 on V and -0.13 on Si."}}, {"method": "HSE06, with r²SCAN's change to the finer mesh in its energy", "charge": 1, "stable_for_fermi_levels_eV": [0.1, 0.3], "net_spin_μB": 1, "structure": "One Au lies on a 4-fold site of Si, with 4 Si at 2.39 to 2.46 Å and 1 V at 2.75 Å. One V lies between the sites, with 9 Si at 2.43 to 2.77 Å and 1 Au at 2.75 Å. Those two atoms are 2.75 Å apart. Its largest moments, in μB, are 2.21 on V, -0.29 on Au, -0.21 on Si, -0.16 on Si, -0.14 on Si and -0.14 on Si.", "energy_eV": {"HSE06": -15425.536}, "of_which_Kumagai_Oba_correction_eV": 0.208, "nearest_atoms": ["Au -1.38 -0.01 0.02", "V 1.38 0.01 -0.02", "Si -2.85 -1.35 1.34", "Si -2.83 1.35 -1.35", "Si 0.02 -1.42 -1.44", "Si 0.02 1.44 1.42", "Si 2.81 1.43 -1.43", "Si 2.80 -1.42 1.42", "Si 4.12 0.01 -0.01", "Si 1.40 0.00 -2.77", "Si 1.40 2.77 0.00", "Si 1.39 -2.76 -0.01", "Si 1.39 0.01 2.76"], "next_state_found": {"method": "HSE06, with r²SCAN's change to the finer mesh in its energy", "higher_by_eV": {"HSE06": 0.11}, "net_spin_μB": 3, "structure": "One V lies between the sites, with 9 Si at 2.42 to 2.78 Å and 1 Au at 2.61 Å. One Au lies on a 4-fold site of Si, with 4 Si at 2.34 to 2.50 Å and 1 V at 2.61 Å. Those two atoms are 2.61 Å apart. Its largest moments, in μB, are 2.40 on V and 0.19 on Si."}}, {"method": "HSE06, with r²SCAN's change to the finer mesh in its energy", "charge": 0, "stable_for_fermi_levels_eV": [0.3, 0.72], "net_spin_μB": 2, "structure": "One Au lies on a 4-fold site of Si, with 4 Si at 2.34 to 2.44 Å and 1 V at 2.58 Å. One V lies between the sites, with 9 Si at 2.46 to 2.75 Å and 1 Au at 2.58 Å. Those two atoms are 2.58 Å apart. Its largest moments, in μB, are 2.31 on V, -0.13 on Au and -0.13 on Si.", "energy_eV": {"HSE06": -15425.234}, "of_which_Kumagai_Oba_correction_eV": 0, "nearest_atoms": ["Au -0.73 0.77 0.73", "V 0.73 -0.77 -0.73", "Si -2.11 2.06 2.11", "Si -2.00 -0.73 -0.72", "Si 0.72 -0.73 2.00", "Si 0.77 1.99 -0.77", "Si 2.16 -2.17 0.70", "Si -0.70 -2.17 -2.16", "Si 2.17 0.70 -2.17", "Si 0.73 -3.49 -0.73", "Si 3.48 -0.74 -0.73", "Si 0.73 -0.74 -3.48"], "next_state_found": {"method": "HSE06, with r²SCAN's change to the finer mesh in its energy", "higher_by_eV": {"HSE06": 0.16}, "net_spin_μB": 4, "structure": "One Au lies on a 4-fold site of Si, with 4 Si at 2.33 to 2.48 Å and 1 V at 2.62 Å. One V lies between the sites, with 9 Si at 2.48 to 2.74 Å and 1 Au at 2.62 Å. Those two atoms are 2.62 Å apart. Its largest moments, in μB, are 2.54 on V, 0.17 on Si, 0.16 on Si and 0.14 on Au."}}, {"method": "HSE06, with r²SCAN's change to the finer mesh in its energy", "charge": -1, "stable_for_fermi_levels_eV": [0.72, 1.14], "net_spin_μB": 3, "structure": "One V lies between the sites, with 9 Si at 2.49 to 2.72 Å and 1 Au at 2.61 Å. One Au lies on a 4-fold site of Si, with 4 Si at 2.31 to 2.46 Å and 1 V at 2.61 Å. Those two atoms are 2.61 Å apart. Its largest moments, in μB, are 2.48 on V.", "energy_eV": {"HSE06": -15424.519}, "of_which_Kumagai_Oba_correction_eV": -0.009, "nearest_atoms": ["V -0.75 -0.75 0.75", "Au 0.75 0.75 -0.75", "Si 2.09 2.09 -2.09", "Si -0.76 1.96 0.76", "Si -0.76 -0.76 -1.97", "Si 1.96 -0.76 0.76", "Si 0.73 -2.17 2.17", "Si -2.17 0.73 2.17", "Si -2.17 -2.17 -0.73", "Si -0.74 -0.74 3.47", "Si -0.74 -3.47 0.74", "Si -3.47 -0.74 0.74"], "next_state_found": {"method": "HSE06", "higher_by_eV": {"HSE06": 0.55}, "net_spin_μB": 1, "structure": "One Au lies on a 4-fold site of Si, with 4 Si at 2.32 to 2.45 Å and 1 V at 2.60 Å. One V lies between the sites, with 9 Si at 2.44 to 2.74 Å and 1 Au at 2.60 Å. Those two atoms are 2.60 Å apart. Its largest moments, in μB, are 0.97 on V."}}], "search": {"charges_tried": [-4, -3, -2, -1, 0, 1, 2, 3, 4, 5, 6], "r2SCAN_relaxations_in_the_small_cell": 592, "r2SCAN_relaxations_in_the_main_cell": 59, "HSE06_relaxations": 18}, "host_crystal": {"lattice": "relaxed in r²SCAN", "primitive_cell_Å": ["0.0000 2.7221 -2.7221", "-2.7221 -2.7221 0.0000", "0.0000 2.7221 2.7221"], "atoms_Å": ["Si -2.0415 0.6805 -2.0416", "Si -0.6805 2.0416 2.0416"], "static_permittivity_in_r2SCAN_xx_yy_zz": [11.7, 11.7, 11.7], "supercells": {"small": {"atoms": 64, "nearest_image_Å": 10.9}, "main": {"atoms": 216, "nearest_image_Å": 16.3, "matrix": [[-3, -6, -3], [-3, 0, 3], [-3, 0, -3]], "k_point": [0.23, -0.23, -0.25]}, "large": {"atoms": 512, "nearest_image_Å": 21.8}}}, "notes_on_the_results": {"notes_with_values_in_HSE06_unless_they_name_another_method": ["Au_Si(+1) has another spin within 0.1 eV, so its spin is undecided.", "Au_Si(0) has another spin within 0.1 eV, so its spin is undecided.", "Au_Si(-1) has another spin within 0.1 eV, so its spin is undecided.", "V_i(0) has another spin within 0.1 eV, so its spin is undecided."]}, "run_times": ["search of many r²SCAN relaxations, four at a time, in the small cell, 16 runs (64 to 65 atoms): 553 to 2,084 s each on 16 vCPUs (AMD EPYC).", "r²SCAN relaxation, in the main cell, 60 runs: 70 to 451 s each on 8 vCPUs (AMD EPYC).", "HSE06 band edges, in the primitive cell (2 atoms): 7 s on 32 vCPUs (AMD EPYC).", "r²SCAN band edges, in the primitive cell, 2 runs (2 atoms): 6 to 14 s each on 32 vCPUs (AMD EPYC).", "HSE06 relaxation, in the main cell, 19 runs: 7 to 54 s each on one H100.", "r²SCAN single point, in the main cell on 2×2×2 k-points, 30 runs: 87 to 372 s each on 16 vCPUs (AMD EPYC).", "r²SCAN single point, in the main cell, 12 runs: 129 to 209 s each on 8 vCPUs (AMD EPYC).", "r²SCAN relaxation, in the large cell: 113 s on 32 vCPUs (AMD EPYC).", "r²SCAN relaxation, in the large cell, 4 runs: 17 to 19 s each on one H100."]}